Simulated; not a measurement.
{"formula": "NH4VBr3", "space_group": "P6_3", "property": "magnetic ground state among collinear orders", "method": {"name": "r²SCAN+U+rVV10 (U = 1 eV on V)", "program": "dft", "known_error": "On oxides and halides with a U in our tests, it told rightly whether a magnet has a net moment or is an antiferromagnet in 158 of 184, missed measured ordered moments by 0.3 μB on average, and gave an order to 10 of 11 that really have none. Its competing phases and elements may have used any of our builds. Put on one zero, their energies agreed within 0.13 meV per atom in nine of ten, but about one magnetic run in fifty ended in another state."}, "notes": ["The moments are spins alone, and a site's is that within a sphere whose radius is about 0.4 of its atom's shortest bond.", "In our tests on five chlorides and bromides, the gap in r²SCAN with a U was up to 1.5 eV too narrow."], "caution": "Some of these results are doubtful; see the notes after them.", "values": {"magnetic_order": "antiferromagnetic", "kind_of_order_is_decided_in_this_method": true, "net_moment_μB_per_formula_unit": 0.0, "site_moments_μB": {"V": [2.54, -2.54]}, "list_of_orders": [{"order": "the ground state's order (spins opposed in all of the V–V pairs at 3.24 Å and 2/3 at 7.36 Å)", "energy_meV_per_magnetic_atom": -75}, {"order": "spins opposed in all of the V–V pairs at 3.24 Å and none at 7.36 Å", "energy_meV_per_magnetic_atom": -75}, {"order": "spins opposed in half of the V–V pairs at 3.24 Å and 2/3 at 7.36 Å", "energy_meV_per_magnetic_atom": -39}, {"order": "spins opposed in half of the V–V pairs at 3.24 Å and none at 7.36 Å", "energy_meV_per_magnetic_atom": -39}, {"order": "parallel spins", "energy_meV_per_magnetic_atom": 0}]}, "structure": {"cell": {"a": 7.387, "c": 6.303}, "sites": [["N", "2b", "1/3", "2/3", 0], ["H", "2b", "1/3", "2/3", 0.1625], ["H", "6c", 0.2004, 0.5343, 0.949], ["V", "2a", 0, 0, 0.205], ["Br", "6c", 0.1254, 0.7974, 0.4545]], "relaxed_in": "r²SCAN+U+rVV10 (U = 1 eV on V)", "starting_structure": "a calculated one from the Open Quantum Materials Database"}, "ground_state": {"method": "r²SCAN+U+rVV10", "program": "dft", "energy_above_hull_meV_per_atom": 3}, "notes_on_the_results": {"notes": ["By their coarse meshes of k-points, the list's energies can be several meV off.", "Spins are opposed in all of the V–V pairs at 3.15 Å. The spins form alternating (102) layers, 2.8 Å apart.", "This is the lowest state found from seven collinear starts. The list's distances and energies, per V, are from rougher runs with fewer k-points, on the structure relaxed from parallel spins. With the two compared states relaxed and with the full k-points, this state lies 86 meV per V below parallel spins. The list leaves out further states, from 0.0 up."]}}